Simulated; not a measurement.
{"material": "amorphous B₀.₆Sc₀.₄O₁.₅ on GaN", "family": "amorphous insulators on GaN and silicon carbide", "design": {"channel": "GaN", "host": "B", "guest": "Sc", "share": 0.4, "nitrogen": 0}, "what": "one cell of amorphous B₀.₆Sc₀.₄O₁.₅", "formula": "Sc19B29O72", "method": "Quenched from the melt with the learned potential PET-MAD, which also gave the vibrations, and relaxed with its cell in r²SCAN (our DFT code). The gap with vibrations is from one snapshot, so its difference from the gap at rest is noisy. A gap is at Γ. It passes over one filled level for every 20 anions, and up to as many empty ones that are spread over fewer than ten atoms. The optical permittivity is from r²SCAN in VASP.", "check_against_measurements": {"summary": "Barriers for holes were compared with 18 photoemission values from three groups, mostly of simple oxides on GaN. A change of insulator within one group's values was 0.63 eV off, against 1.03 eV for predicting no change, but among the metal oxides alone it was hardly better than predicting no change. Barriers for electrons failed the same check (1.6 eV off, no better than no change), and oxynitrides, the interface's own dipole and the other properties are unchecked.", "properties": {"barrier for holes": {"bar": "missed, with an error in a change of 0.63 eV, where 0.5 was allowed and predicting no change gives 1.03", "least_change_taken_as_resolved": "0.65 eV"}}, "failed": {"barrier for electrons": "an error in a change of 1.63 eV, against a bar of 0.50 and 1.60 for predicting no change"}}, "known_limit": "Against 12 measured cases on GaN and SiC, ten of this method's conduction edges were within about 0.8 eV, as often high as low. MgO's was about 3 eV too low, and that of an oxide of Al and Ti 1.5 eV too high. So a change in the barrier for electrons between insulators was no better than predicting none.", "caveats": ["By our own rule, a cell is partly crystallised if its cations' strongest Bragg peak is over half a perfect crystal's. Glassy ones have 0.15 to 0.4 of it, and some lie between.", "The hybrid's gaps of these glasses can miss those of real films by about 2 eV either way. Silica's is 9.9 eV against a measured 8.9 (Afanas'ev and Stesmans, 2000), and MgO's barriers on GaN are 2.3 eV for holes and 0.1 for electrons, against a measured 1.2 and 2.8 (Supardan and colleagues, 2019)."], "quench_ps": 14.7, "partly_crystallised": false, "density_g_cm3": 2.365, "optical_permittivity_zz": 2.735, "gap_ev": {"r2scan": 4.816, "hse06": 6.326, "dielectric_dependent_pbe0": 8.059, "dielectric_dependent_pbe0_with_vibrations": 7.461}, "cations": {"B": {"anions_around": 2.931, "median_bond_angstrom": 1.367}, "Sc": {"anions_around": 6.158, "median_bond_angstrom": 2.126}}, "largest_force_left_ev_angstrom": 0.045, "structure_from_learned_potential": {"lattice_angstrom": [[11.767, 0.0, 0.0], [0.0, 11.767, 0.0], [0.0, 0.0, 11.767]], "sites_fractional": [["O", 0.356, 0.3454, 0.5758], ["B", 0.286, 0.6669, 0.3392], ["O", 0.244, 0.8919, 0.0736], ["O", 0.3351, 0.3471, 0.063], ["B", 0.9936, 0.8586, 0.4821], ["O", 0.8547, 0.1503, 0.2522], ["B", 0.7363, 0.762, 0.1029], ["Sc", 0.3263, 0.5149, 0.1261], ["O", 0.5652, 0.3233, 0.2545], ["B", 0.1064, 0.5541, 0.3761], ["O", 0.6961, 0.3045, 0.8387], ["O", 0.4037, 0.694, 0.6057], ["O", 0.5259, 0.29, 0.4809], ["Sc", 0.9499, 0.0143, 0.307], ["O", 0.9043, 0.8395, 0.552], ["O", 0.8127, 0.4144, 0.3264], ["O", 0.0486, 0.0864, 0.159], ["O", 0.9976, 0.6443, 0.165], ["B", 0.5162, 0.042, 0.0833], ["B", 0.8937, 0.1208, 0.906], ["O", 0.8045, 0.1241, 0.9801], ["O", 0.2894, 0.6742, 0.2233], ["O", 0.6768, 0.8695, 0.8857], ["O", 0.5884, 0.0587, 0.5834], ["O", 0.0513, 0.9431, 0.7124], ["B", 0.0765, 0.5916, 0.1146], ["Sc", 0.3488, 0.3679, 0.8979], ["O", 0.7281, 0.4335, 0.5337], ["B", 0.4584, 0.3722, 0.5288], ["B", 0.3884, 0.7504, 0.5101], ["O", 0.4923, 0.1553, 0.088], ["B", 0.8587, 0.6405, 0.7398], ["O", 0.7287, 0.6846, 0.0226], ["B", 0.5873, 0.3388, 0.8151], ["Sc", 0.5572, 0.128, 0.433], ["O", 0.6523, 0.7705, 0.4202], ["O", 0.1811, 0.0169, 0.9128], ["B", 0.6861, 0.6677, 0.3823], ["O", 0.7042, 0.2697, 0.1141], ["Sc", 0.9156, 0.1975, 0.1001], ["O", 0.7927, 0.0604, 0.6063], ["O", 0.3112, 0.4008, 0.275], ["O", 0.2012, 0.2766, 0.3918], ["Sc", 0.6412, 0.2009, 0.9723], ["O", 0.77, 0.9826, 0.312], ["Sc", 0.4021, 0.2696, 0.1977], ["O", 0.5025, 0.2895, 0.8798], ["B", 0.6812, 0.0027, 0.6109], ["O", 0.5182, 0.6398, 0.8528], ["B", 0.3, 0.4066, 0.6573], ["B", 0.2156, 0.3743, 0.3353], ["O", 0.4118, 0.7213, 0.0057], ["O", 0.9882, 0.3194, 0.5186], ["O", 0.4808, 0.5465, 0.1859], ["O", 0.3502, 0.4673, 0.7394], ["B", 0.1393, 0.0908, 0.2324], ["B", 0.1031, 0.9726, 0.6124], ["O", 0.8767, 0.6064, 0.6296], ["O", 0.62, 0.5892, 0.3231], ["O", 0.1824, 0.3899, 0.6587], ["O", 0.9337, 0.3608, 0.1576], ["O", 0.2536, 0.1032, 0.2057], ["B", 0.7563, 0.1047, 0.3074], ["Sc", 0.0974, 0.183, 0.4788], ["O", 0.1234, 0.4494, 0.3314], ["O", 0.3889, 0.8679, 0.5047], ["O", 0.5318, 0.7414, 0.2208], ["Sc", 0.6857, 0.7005, 0.8587], ["Sc", 0.7393, 0.4594, 0.7081], ["O", 0.1502, 0.0792, 0.6114], ["B", 0.3324, 0.0661, 0.2897], ["B", 0.8718, 0.3856, 0.2417], ["B", 0.6565, 0.9185, 0.9838], ["O", 0.904, 0.057, 0.8114], ["O", 0.7749, 0.7513, 0.2139], ["O", 0.7909, 0.6335, 0.4219], ["O", 0.1898, 0.6316, 0.3961], ["O", 0.9791, 0.8447, 0.3641], ["O", 0.3275, 0.9574, 0.3328], ["O", 0.4968, 0.4811, 0.5171], ["B", 0.212, 0.9558, 0.9948], ["Sc", 0.7488, 0.7393, 0.5757], ["O", 0.5946, 0.0217, 0.9921], ["B", 0.438, 0.6316, 0.9377], ["Sc", 0.4897, 0.576, 0.6833], ["O", 0.0949, 0.905, 0.5168], ["O", 0.9903, 0.1786, 0.9387], ["O", 0.1107, 0.073, 0.3438], ["Sc", 0.0835, 0.1016, 0.7996], ["O", 0.6547, 0.6346, 0.674], ["O", 0.2097, 0.2643, 0.8194], ["O", 0.4832, 0.9545, 0.149], ["O", 0.6937, 0.876, 0.0889], ["O", 0.0429, 0.2581, 0.7075], ["O", 0.9969, 0.5816, 0.4034], ["O", 0.7009, 0.8938, 0.6447], ["O", 0.3828, 0.5299, 0.9575], ["B", 0.4146, 0.9258, 0.4087], ["B", 0.6392, 0.2476, 0.2065], ["B", 0.9712, 0.3223, 0.6331], ["Sc", 0.6321, 0.8791, 0.2725], ["O", 0.8159, 0.5707, 0.822], ["O", 0.9351, 0.0905, 0.4675], ["O", 0.1556, 0.5396, 0.0666], ["O", 0.4077, 0.1445, 0.3251], ["O", 0.8936, 0.3908, 0.6753], ["O", 0.3769, 0.6995, 0.4024], ["O", 0.5731, 0.4215, 0.7363], ["B", 0.5383, 0.6264, 0.2391], ["B", 0.8259, 0.1034, 0.5027], ["O", 0.8433, 0.7562, 0.7594], ["O", 0.5227, 0.9596, 0.3834], ["B", 0.1491, 0.3091, 0.734], ["Sc", 0.8739, 0.9195, 0.7089], ["Sc", 0.3831, 0.8039, 0.1414], ["Sc", 0.6223, 0.4223, 0.4061], ["Sc", 0.9112, 0.6986, 0.3042], ["Sc", 0.8852, 0.4787, 0.5014], ["O", 0.6474, 0.1411, 0.2628], ["O", 0.7442, 0.1476, 0.4309]]}, "structure_after_r2scan": {"lattice_angstrom": [[11.863, -0.276, -0.374], [-0.276, 11.746, 0.008], [-0.374, 0.008, 11.708]], "sites_fractional": [["O", 0.3766, 0.3141, 0.5652], ["B", 0.2851, 0.6738, 0.3237], ["O", 0.2415, 0.8841, 0.078], ["O", 0.3362, 0.3416, 0.0525], ["B", 0.9902, 0.864, 0.4957], ["O", 0.8573, 0.1575, 0.2573], ["B", 0.7337, 0.7629, 0.1033], ["Sc", 0.3158, 0.5059, 0.1159], ["O", 0.5624, 0.3228, 0.2482], ["B", 0.1098, 0.5624, 0.3726], ["O", 0.6952, 0.3025, 0.8346], ["O", 0.3924, 0.6779, 0.5925], ["O", 0.5475, 0.2874, 0.479], ["Sc", 0.9492, 0.0195, 0.3155], ["O", 0.9025, 0.8424, 0.5622], ["O", 0.8065, 0.4167, 0.3283], ["O", 0.0436, 0.092, 0.1729], ["O", 0.0039, 0.6434, 0.17], ["B", 0.5152, 0.0398, 0.0802], ["B", 0.8919, 0.126, 0.9178], ["O", 0.8046, 0.1345, 0.9872], ["O", 0.2889, 0.6686, 0.2075], ["O", 0.6628, 0.8694, 0.8852], ["O", 0.5986, 0.0612, 0.584], ["O", 0.0484, 0.9558, 0.7278], ["B", 0.072, 0.584, 0.1194], ["Sc", 0.3528, 0.3649, 0.8888], ["O", 0.7283, 0.4448, 0.5308], ["B", 0.4724, 0.359, 0.5206], ["B", 0.3905, 0.7465, 0.5029], ["O", 0.4883, 0.1509, 0.0832], ["B", 0.8507, 0.6446, 0.7493], ["O", 0.7221, 0.686, 0.0214], ["B", 0.5878, 0.338, 0.8101], ["Sc", 0.5692, 0.1272, 0.4303], ["O", 0.6594, 0.7689, 0.4124], ["O", 0.1806, 0.0322, 0.9361], ["B", 0.6952, 0.6697, 0.3725], ["O", 0.6979, 0.2774, 0.1137], ["Sc", 0.9219, 0.2076, 0.1107], ["O", 0.8024, 0.0608, 0.6109], ["O", 0.3024, 0.3919, 0.2599], ["O", 0.1943, 0.283, 0.3883], ["Sc", 0.64, 0.2022, 0.9706], ["O", 0.7691, 0.988, 0.312], ["Sc", 0.3985, 0.2636, 0.1903], ["O", 0.5055, 0.293, 0.8776], ["B", 0.6884, 0.0035, 0.612], ["O", 0.5092, 0.6299, 0.8441], ["B", 0.3117, 0.3679, 0.6373], ["B", 0.2132, 0.3775, 0.3276], ["O", 0.4096, 0.7233, 0.9863], ["O", 0.9846, 0.3279, 0.5234], ["O", 0.4739, 0.5421, 0.177], ["O", 0.3479, 0.4427, 0.7191], ["B", 0.1373, 0.0936, 0.249], ["B", 0.1015, 0.9843, 0.6296], ["O", 0.8703, 0.612, 0.6397], ["O", 0.6253, 0.5892, 0.3116], ["O", 0.1969, 0.3309, 0.6274], ["O", 0.9304, 0.3722, 0.1683], ["O", 0.2484, 0.1019, 0.2184], ["B", 0.7598, 0.1104, 0.3091], ["Sc", 0.1026, 0.1972, 0.4923], ["O", 0.1324, 0.4602, 0.3292], ["O", 0.4069, 0.863, 0.5098], ["O", 0.5336, 0.7379, 0.2103], ["Sc", 0.676, 0.7015, 0.8552], ["Sc", 0.7403, 0.4557, 0.7067], ["O", 0.1511, 0.0911, 0.629], ["B", 0.3326, 0.0669, 0.3009], ["B", 0.866, 0.3919, 0.247], ["B", 0.6494, 0.918, 0.9839], ["O", 0.8999, 0.0538, 0.8297], ["O", 0.7802, 0.7525, 0.214], ["O", 0.7989, 0.6387, 0.4188], ["O", 0.1868, 0.6524, 0.3791], ["O", 0.9738, 0.8491, 0.3764], ["O", 0.3291, 0.9595, 0.3457], ["O", 0.4948, 0.4725, 0.5038], ["B", 0.2108, 0.959, 0.0084], ["Sc", 0.7472, 0.7403, 0.5747], ["O", 0.5925, 0.0215, 0.9929], ["B", 0.4283, 0.6292, 0.9239], ["Sc", 0.4861, 0.567, 0.6708], ["O", 0.0923, 0.9124, 0.5362], ["O", 0.9905, 0.1879, 0.9511], ["O", 0.1132, 0.0758, 0.3601], ["Sc", 0.0776, 0.1094, 0.8204], ["O", 0.6471, 0.638, 0.6691], ["O", 0.2084, 0.2621, 0.8222], ["O", 0.4845, 0.9505, 0.1458], ["O", 0.6902, 0.8753, 0.0897], ["O", 0.0355, 0.262, 0.7148], ["O", 0.003, 0.5794, 0.4069], ["O", 0.7031, 0.8936, 0.644], ["O", 0.3644, 0.5303, 0.9441], ["B", 0.4228, 0.9235, 0.4126], ["B", 0.6368, 0.2512, 0.2043], ["B", 0.9669, 0.3266, 0.6369], ["Sc", 0.631, 0.8809, 0.2703], ["O", 0.8057, 0.5714, 0.8265], ["O", 0.9416, 0.0946, 0.477], ["O", 0.1401, 0.526, 0.0697], ["O", 0.4145, 0.1467, 0.3285], ["O", 0.893, 0.3942, 0.6779], ["O", 0.3796, 0.7084, 0.3881], ["O", 0.5733, 0.4176, 0.7271], ["B", 0.538, 0.6232, 0.2287], ["B", 0.8346, 0.1053, 0.5085], ["O", 0.8385, 0.7595, 0.7701], ["O", 0.5283, 0.9563, 0.3805], ["B", 0.1519, 0.2907, 0.725], ["Sc", 0.875, 0.9211, 0.7184], ["Sc", 0.3861, 0.7961, 0.1267], ["Sc", 0.623, 0.4256, 0.3969], ["Sc", 0.9187, 0.6991, 0.3052], ["Sc", 0.8864, 0.4875, 0.5075], ["O", 0.6504, 0.1468, 0.2629], ["O", 0.7536, 0.1493, 0.4339]]}, "run_times": ["r²SCAN and HSE06 on the channel's crystal in our DFT code (4 atoms): 11 s on 16 vCPUs (Intel Xeon).", "melt, quench and vibrations of the glass with PET-MAD, 6 runs (120 atoms): 2,357 to 3,299 s each on 4 vCPUs (AMD EPYC).", "r²SCAN relaxation of the glass in our DFT code, 6 runs (120 atoms): 150 to 556 s each on 16 vCPUs (AMD EPYC).", "levels of the glass in our DFT code, once with HSE06 and twice with dielectric-dependent PBE0, 6 runs (120 atoms): 279 to 596 s each on 16 vCPUs (AMD EPYC, Intel Xeon).", "melt and quench of the insulator on the channel with PET-MAD, 10 runs (302 atoms): 1,391 to 3,081 s each on 16 vCPUs (AMD EPYC, Intel Xeon).", "r²SCAN relaxation of the stack in our DFT code, 10 runs (392 atoms): 294 to 1,045 s each on 16 vCPUs (AMD EPYC, Intel Xeon)."]}